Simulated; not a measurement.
{"formula": "Sc3MgAg4", "space_group": "P4/mmm", "property": "relaxed structure and formation energy", "method": {"name": "r²SCAN", "program": "dft", "known_error": "On alloys and other crystals with few anions or none in our tests, it missed measured formation enthalpies by 0.05 eV per atom and volumes by 1.5% on average. Its competing phases and elements may have used any of our builds. Put on one zero, their energies agreed within 0.13 meV per atom in nine of ten, but about one magnetic run in fifty ended in another state."}, "notes": ["A learned potential took the relaxation's first steps, and DFT finished it. No distortion of lower symmetry was looked for, except any that an order of spins or orbitals brings, so the crystal may be unstable against one.", "The hull is built from a list of measured and predicted phases of these elements, in the same method. Most of those were relaxed by a learned potential and then loosely by DFT, which in a few left the potential's cell as it was.", "In our tests the cohesive energies of 22 transition metals missed by 0.4 eV per atom on average, and a compound carries its elements' errors in proportion.", "The states at the Fermi level are averaged over about 0.1 eV.", "A label such as Sc1 counts that element's sites, in the structure's order.", "The formation energy is relative to hcp Sc (ferromagnetic in r²SCAN, unlike the real metal; the moments lower that metal by about 40 meV per Sc atom), hcp Mg and fcc Ag.", "Our list of phases has no other structure of this formula, so none was compared."], "values": {"formation_energy_eV_per_atom": -0.252, "energy_above_hull_meV_per_atom": 12, "cohesive_energy_eV_per_atom": 3.41, "band_gap_eV": 0.0, "states_at_fermi_level_per_eV_per_atom": 0.66, "unenhanced_sommerfeld_coefficient_mJ_per_K2_per_mol_of_atoms": 1.55, "density_g_per_cm3": 6.28, "volume_Å3_per_atom": 19.51, "magnetic_order": "none", "dimensions_of_bonding": 3, "is_polar": false, "nearest_neighbours_Å": {"Mg–Ag": 2.91, "Sc–Ag": 2.93}, "neighbours": {"Sc1": "8 Ag at 2.96 Å and 6 Sc (4 at 3.39 and 2 at 3.44 Å)", "Sc2": "8 Ag (4 at 2.93 and 4 at 2.94 Å), 1 Mg at 3.34 Å and 5 Sc (4 at 3.39 and 1 at 3.44 Å)", "Mg": "8 Ag at 2.91 Å, 2 Sc at 3.34 Å and 4 Mg at 3.39 Å", "Ag1": "8 Sc (4 at 2.94 and 4 at 2.96 Å) and 6 Ag (4 at 3.39, 1 at 3.40 and 1 at 3.48 Å)", "Ag2": "4 Mg at 2.91 Å, 4 Sc at 2.93 Å and 6 Ag (1 at 3.30, 4 at 3.39 and 1 at 3.40 Å)"}, "lowest_mixture_of_other_formulas": [{"formula": "ScAg", "space_group": "Pm-3m", "share_of_atoms": 0.5, "formation_energy_eV_per_atom": -0.266, "structure_is_from": "the Materials Project"}, {"formula": "ScMgAg2", "space_group": "Fm-3m", "share_of_atoms": 0.5, "formation_energy_eV_per_atom": -0.263, "structure_is_from": "the Materials Project"}], "energy_above_that_mixture_meV_per_atom": 12}, "structure": {"cell": {"a": 3.39, "c": 13.579}, "sites": [["Sc", "1a", 0, 0, 0], ["Sc", "2g", 0, 0, 0.2537], ["Mg", "1b", 0, 0, 0.5], ["Ag", "2h", 0.5, 0.5, 0.128], ["Ag", "2h", 0.5, 0.5, 0.3783]], "relaxed_in": "r²SCAN", "before_relaxation": {"source": "a calculated one from the Alexandria database", "space_group": "P4/mmm", "cell": {"a": 3.41, "c": 13.64}, "sites": [["Sc", "1a", 0, 0, 0], ["Sc", "2g", 0, 0, 0.254], ["Mg", "1b", 0, 0, 0.5], ["Ag", "2h", 0.5, 0.5, 0.128], ["Ag", "2h", 0.5, 0.5, 0.3787]]}}, "notes_on_the_results": {"notes": ["The relaxed crystal is itself among the listed phases, one from Alexandria.", "No lower state came from starting with parallel or opposed spins."]}, "run_times": {"relaxation_and_ground_state": ["The learned potential PET-MAD, first guess at the structure, which DFT may not use (8 atoms): 10 s on 4 vCPUs (Intel Xeon).", "r²SCAN single point, 10 runs: from 9 s (8 atoms, 256 k-points, light settings) to 36 s (16 atoms, 128 k-points, spin-polarised, light settings) on 4 vCPUs (AMD EPYC), summing to 3.0 min.", "r²SCAN single point (16 atoms, 128 k-points, spin-polarised, light settings): 12 s on 16 vCPUs (AMD EPYC).", "r²SCAN relaxation (8 atoms, 256 k-points, 5 steps): 21 s on 4 vCPUs (AMD EPYC).", "r²SCAN single point with band energies (8 atoms, 256 k-points, bands at 162 k-points): 7 s on 16 vCPUs (AMD EPYC).", "Together these used 19 vCPU-minutes."]}}